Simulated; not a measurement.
{"fragment": "CH3CH2CH2CH3", "formula": "C4H10", "face": "CoSi₂(110)", "about": "Part of a network of reactions for the thermal atomic layer deposition of CoSi2 on itself. The slab was cut from the crystal at rev-vdW-DF2's lattice (a = 5.349 Å), and is 7.6 Å thick, with its lowest 60% of atoms held and Co and Si outermost. In rev-vdW-DF2 its surface energy is 16% above that of the lowest face that was tried, (111), at chemical potentials midway between those of the film's equilibria with its two neighbouring solids. In rev-vdW-DF2's tests of this slab with Cl, CO and an adatom, a finer k-mesh than the energies' moved an energy of adsorption by up to 0.03 eV (1.8%), a wider cell (where the site was the same) by 0.02 eV (1.3%), and more held layers by 0.03 eV (1.8%), where the percentages are of those energies' mean size.", "method": "Plane-wave PAW DFT. rev-vdW-DF2 made the structures and vibrations, from starts that learned potentials proposed, and r²SCAN+rVV10, optB88-vdW and RPBE are single points on those structures. optB88-vdW is close kin to rev-vdW-DF2, so their agreement shows little, and RPBE has no dispersion, so it binds large fragments too weakly. A star marks what is adsorbed. Each fragment is alone in its cell on a clean face, where a film that grows is crowded and rough. Energies are electronic, with no zero-point energy unless they say so. The slab is Co30Si60, with its lowest 54 atoms held, in a cell of 1.21 nm² by 25 Å, with a dipole correction. Its k-mesh is 2×2 shifted for structures and 3×3 shifted for energies, which are extrapolated from a Gaussian smearing of 0.2 eV. Each energy had a search for lower electronic states. rev-vdW-DF2's also tested for a magnet, and the other methods have spin only where it found one. Free molecules and solids were relaxed in rev-vdW-DF2 too, in cells and meshes of their own, and each method has one cutoff for them and the slab. Atoms count as bonded within 1.22 times the sum of their covalent radii plus 0.1 Å, and hollows of different stacking aren't told apart. Wavenumbers are with the slab held still, so by the reduced mass the stretch of a bond to one of its atoms is too low, by up to about half where that atom is much the lighter.", "search": "The learned potential PET-MAD relaxed 112 starts, which were made by docking it at random sites. It then tried 64 changes to the lowest. Another learned potential relaxed 144 more starts. DFT relaxed 5 of the proposed structures.", "known_errors": ["Against 9 binding energies of H, O and small molecules on Ru, Rh and Ir, derived from measurements, the mean absolute error was 0.33 eV (29% of the mean size) in rev-vdW-DF2, 0.49 (43%) in r²SCAN+rVV10, 0.33 (29%) in optB88-vdW and 0.29 (25%) in RPBE. In rev-vdW-DF2, all of them were too strong. RPBE's error is mostly that of NH₃ and two alkanes, which it binds too weakly or not at all. In rev-vdW-DF2, 7 differences between them of over 0.2 eV (0.61 on average) were 25% off, and 100% had the right sign. So rev-vdW-DF2 missed our pass mark (0.2 eV and 25%, with differences under 50% off and 85% right in sign). Trends between faces are barely tested. No measured case had a halogen, a precursor or a large ligand, or was on Mo or a compound.", "A random 75 early fragments were searched again, about three times as hard and from another seed. In rev-vdW-DF2 that found a state over 0.1 eV lower (3% of a mean formation energy) in 6 of them, by at most 0.8 eV. The larger ones among them had had about 50 to 65 starts on PET-MAD, where later ones have 112."], "adsorption_energy_eV": {"reaction": "CH3CH2CH2CH3(g) → CH3CH2CH2CH3*", "rev-vdW-DF2": -0.45, "r²SCAN+rVV10": -0.51, "optB88-vdW": -0.54, "RPBE": 0.21, "range": "0.75 eV, 175% of their mean size (0.09 eV without RPBE)", "signs": "differ, but only by RPBE's"}, "formation_energy_eV": {"reaction": "4 CH4(g) → CH3CH2CH2CH3* + 3 H2(g)", "rev-vdW-DF2": 1.51, "r²SCAN+rVV10": 1.7, "optB88-vdW": 1.42, "RPBE": 2.59, "range": "1.17 eV, 65% of their mean size (0.28 eV without RPBE)", "signs": "agree"}, "desorption": {"about": "Whole, by detailed balance with an ideal gas, assuming that every collision sticks with no barrier, on 15 sites a nm². It may react sooner. The adsorbate's atoms vibrate harmonically on a rigid slab, with imaginary modes and those under 50 cm⁻¹ raised to that, which understates the entropy of what is loosely bound.", "°C": [200, 300, 400], "rev-vdW-DF2_zero_point_change_on_adsorbing_eV": -0.01, "free_energy_of_adsorption_at_10_Pa_eV": {"rev-vdW-DF2": [0.68, 0.91, 1.13], "r²SCAN+rVV10": [0.62, 0.85, 1.07], "optB88-vdW": [0.59, 0.82, 1.04]}, "log10_rate_constant_per_s": {"rev-vdW-DF2": [11.3, 12.0, 12.4], "r²SCAN+rVV10": [10.6, 11.4, 12.0], "optB88-vdW": [10.3, 11.2, 11.8], "range": [1.0, 0.8, 0.6]}, "unbound_at_this_structure_or_too_weakly_bound_for_a_rate_in": ["RPBE"]}, "in_rev-vdW-DF2": {"bonded": "no bond to the slab", "bonds_to_the_slab_Å": "none, and the nearest contact is 1.99 Å", "own_bonds_Å": {"C1–C5": 1.52, "C5–C8": 1.52, "C8–C11": 1.53}, "bader_charge_e": -0.01, "bader_charges_e": {"C1": 0.03, "C5": 0.05, "C8": 0.06, "C11": 0.02}, "work_function_eV": {"clean": 5.09, "with_it": 4.76}, "largest_move_of_a_slab_atom_Å": 0.11, "wavenumbers_cm-1": "16 33 44 74 93 111 167 224 259 275 421 691 772 826 917 951 1003 1046 1133 1149 1187 1256 1274 1336 1347 1361 1362 1426 1439 1441 1442 1449 2583 2903 2928 2931 2933 2943 2986 2993 3001 3004", "structure_Å": "C1 0.00 0.00 3.48; H2 -0.17 1.04 3.15; H3 0.91 -0.36 2.99; H4 0.18 0.02 4.57; C5 -1.20 -0.88 3.16; H6 -1.01 -1.93 3.45; H7 -1.33 -0.93 2.04; C8 -2.51 -0.39 3.75; H9 -2.37 -0.23 4.84; H10 -2.75 0.61 3.33; C11 -3.68 -1.34 3.51; H12 -3.84 -1.50 2.44; H13 -4.62 -0.96 3.94; H14 -3.48 -2.33 3.97"}, "run_times": ["a search for a fragment's poses with the learned potential PET-MAD (104 atoms): 662 s on 16 vCPUs (AMD EPYC).", "relaxations with a learned potential, and not DFT (104 atoms): 26 s on one shared H100.", "rev-vdW-DF2 relaxation of a slab, 6 runs (90 to 104 atoms): 25 to 750 s each on 16 vCPUs (AMD EPYC, Intel Xeon).", "rev-vdW-DF2 single point on a slab, with a search for lower electronic states, 3 runs (90 to 104 atoms): 59 to 470 s each on 16 vCPUs (AMD EPYC, Intel Xeon).", "r²SCAN+rVV10 single point on a slab, with a search for lower electronic states, 2 runs (90 to 104 atoms): 132 to 166 s each on 16 vCPUs (AMD EPYC).", "optB88-vdW single point on a slab, with a search for lower electronic states, 2 runs (90 to 104 atoms): 53 to 154 s each on 16 vCPUs (AMD EPYC, Intel Xeon).", "RPBE single point on a slab, with a search for lower electronic states, 2 runs (90 to 104 atoms): 38 to 57 s each on 16 vCPUs (AMD EPYC, Intel Xeon).", "rev-vdW-DF2 force constants of an adsorbate by finite differences in the DFT code, 3 runs (104 atoms): 402 to 695 s each on 16 vCPUs (AMD EPYC, Intel Xeon)."]}